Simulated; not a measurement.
{"formula": "Ni2MnPtO8", "space_group": "P2/m", "property": "orbital make-up of the electronic states", "method": {"name": "r²SCAN+U (U = 2.4 eV on Ni and 1.7 eV on Mn), with Löwdin's projections of the states", "program": "our DFT code", "known_error": "In our tests on eleven compounds of Cr to Ni, VASP's U, which acts on other orbitals than our DFT code's, gave the d states 1 to 9 points more of the valence edge, in one made the lowest empty state another band's, and moved the d states' centre up by up to 0.4 eV and the anion's p down by up to 0.6 in the five where those were compared, while another choice of orbitals often changes a share by 10 to 60% of itself."}, "notes": ["Our DFT code projects the states on free atoms' orbitals, made orthogonal by Löwdin's method, and our own script averages over energy, so counts and shares are approximate.", "A shell's centre is the mean energy of the middle 80% of its filled states, over all its element's atoms, and its marks are the means around their 10% and 90% points. Its count includes its share of the bonds, so a formally empty shell has one too.", "What a shell has below the lowest energy that is counted, as in the 2s bands of N, O and F, is left out, so its count can be short.", "Energies are from the Fermi level, and states are counted down to −12 eV. A shell may have gaps between its marks, so its centre is a mean and needn't be a level. Weight in a distant band can pull a mark far out, and the centre too.", "The U lowers the filled states of the shell that it acts on and raises the empty ones, so these figures depend on its size.", "Densities of states are of both spins, and are converged to about 5%, except beside narrow peaks and in dips. Those at the Fermi level are averaged over about 0.1 eV, so beside a steep edge they take in its tail.", "The rest of the states lies in shells that aren't named, such as most elements' outer s, or in no orbital, as between the atoms. Most metals' empty p shells aren't projected on, so their neighbours' counts and shares take in part of that weight.", "These states are calculated without spin–orbit coupling, which would split Pt 5d.", "The remaining notes are on the crystal's structure and ground state.", "The magnetic orders were compared without spin–orbit coupling, which is strong on Pt, and can change which is lowest.", "r²SCAN+U can choose the wrong magnetic order, or give one to a crystal that really has none."], "caution": "The crystal's structure or ground state is in some doubt; see the notes after the results.", "values": {"filled_shells": {"Ni 3d": {"electrons_per_atom": 8.0, "centre_eV": -3.84, "lower_mark_eV": -6.3, "upper_mark_eV": -1.6}, "Mn 3d": {"electrons_per_atom": 4.8, "centre_eV": -4.46, "lower_mark_eV": -6.7, "upper_mark_eV": -1.7}, "Pt 5d": {"electrons_per_atom": 7.2, "centre_eV": -5.02, "lower_mark_eV": -7.6, "upper_mark_eV": -1.2}, "O 2p": {"electrons_per_atom": 4.9, "centre_eV": -3.69, "lower_mark_eV": -7.0, "upper_mark_eV": -0.8}}, "states_at_the_fermi_level_per_eV_per_atom": 0.28, "mean_states_per_eV_per_atom_in_ranges_from_the_fermi_level": {"−1.5 to 0 eV": 0.61, "−0.3 to 0 eV": 0.3, "0 to 0.3 eV": 0.43, "0 to 1.5 eV": 0.22}, "shares_at_the_fermi_level_percent": {"O 2p": 66, "Ni 3d": 19, "Pt 5d": 7, "Mn 3d": 5, "the rest": 4}, "states_at_the_fermi_level_per_eV_per_atom_of_its_element": {"Ni 3d": 0.32, "Mn 3d": 0.16, "Pt 5d": 0.22, "O 2p": 0.27}}, "structure": {"cell": {"a": 4.325, "b": 5.929, "c": 4.492, "beta": 90.73}, "sites": [["Ni", "2i", 0, 0.2457, 0], ["Mn", "1g", 0.5, 0, 0.5], ["Pt", "1h", 0.5, 0.5, 0.5], ["O", "2m", 0.2259, 0, 0.1678], ["O", "2n", 0.2233, 0.5, 0.1613], ["O", "4o", 0.2734, 0.2417, 0.665]], "relaxed_in": "r²SCAN+U (U = 2.4 eV on Ni and 1.7 eV on Mn)", "starting_structure": "a calculated one from the Alexandria database"}, "ground_state": {"method": "r²SCAN+U", "program": "our DFT code", "energy_above_hull_meV_per_atom": 123, "magnetic_order": "ferrimagnetic"}, "notes_on_the_results": {"notes": ["Within 1.5 eV of the Fermi level the density of states, per eV and atom and averaged over about 0.1 eV, is highest (0.86) at −0.65 eV. Within 1.5 eV of the Fermi level it is lowest (0.046) at the upper end of that range.", "The remaining notes are on the crystal's structure and ground state.", "The electrons with a U may settle in several states, and this is the lowest that a search found in this cell.", "The crystal comes out as a metal with its U, which suits insulators: a U favours moments, and an order of charges or orbitals that would open a gap can be missed."]}, "run_times": {"this_property": ["Our DFT code, r²SCAN+U single point with density of states (12 atoms, 384 k-points, 2,475-point k-mesh for the density of states, spin-polarised): 76 s on 16 vCPUs (AMD EPYC)."]}}